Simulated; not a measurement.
{"formula": "Ba3Cu3Sc4O12", "space_group": "I4/mcm", "property": "band gap and magnetic moments under pressure", "method": {"name": "r²SCAN, from cells of slightly less and more volume with the shape and atoms relaxed, at 0 K", "program": "dft", "known_error": "In our tests of r²SCAN on nine mostly stiff crystals without moments, the gap's dE/d ln V was on average 1.0 eV from the measured one and its dE/dP 7 meV per GPa, though a soft crystal's error per GPa can be many times that, and those tests say nothing of a magnet's slopes."}, "notes": ["The remaining notes are on the crystal's structure and ground state.", "r²SCAN can choose the wrong magnetic order, or give one to a crystal that really has none."], "caution": "Some of these results are doubtful; see the notes after them.", "values": {"gap_slope_with_pressure_meV_per_GPa": 6.8, "gap_slope_with_log_volume_eV": -0.9, "least_direct_gap_slope_with_log_volume_eV": -1.27, "log_moment_slope_with_log_volume": 0.03, "hydrostatic_bulk_modulus_GPa": 134}, "structure": {"cell": {"a": 11.912, "c": 8.38}, "sites": [["Ba", "4c", 0, 0, 0], ["Ba", "8h", 0.223, 0.723, 0], ["Cu", "4b", 0, 0.5, 0.25], ["Cu", "8h", 0.3957, 0.8957, 0], ["Sc", "16j", 0.2416, 0, 0.25], ["O", "16i", 0.1277, 0.1277, 0.25], ["O", "16k", 0.0018, 0.264, 0], ["O", "16l", 0.1155, 0.6155, 0.2695]], "relaxed_in": "r²SCAN", "starting_structure": "a calculated one from the Materials Project"}, "ground_state": {"method": "r²SCAN", "program": "dft", "energy_above_hull_meV_per_atom": 0, "band_gap_eV": 1.17, "magnetic_order": "ferromagnetic", "kind_of_order_is_decided_in_this_method": false}, "notes_on_the_results": {"notes": ["With 2% less and more volume (steps of 0.02 in ln V), and the shape and atoms relaxed, in the same magnetic order, the pressure changes by +2.78 and −2.56 GPa, which is a bulk modulus of 134 GPa. Each 1% of volume changes a by 0.33% and c by 0.34%.", "The r²SCAN gap changes by +18 meV when squeezed and by −18 meV when stretched, so dE/d ln V is −0.90 eV and dE/dP is 6.8 meV per GPa.", "The least direct gap changes by +25 meV when squeezed and by −26 meV when stretched, so its dE/d ln V is −1.27 eV and its dE/dP is 9.5 meV per GPa.", "The integral of the spin density's size, which is 0.16 μB per atom, changes by −0.06% when squeezed and by +0.05% when stretched, so d ln m/d ln V is 0.03. The net moment doesn't change.", "A slope of under 1 eV in the volume is within the method's error, so even its sign is unsure.", "The remaining notes are on the crystal's structure and ground state.", "The magnetic order is undecided, since the lowest states are too close to rank with confidence.", "The gap depends on the order: in r²SCAN and on the same k-points, another state, with opposed spins and no net moment, has a gap that is 0.18 eV wider.", "Without a U, the gap in r²SCAN of a compound with moments on an open d shell can be several times too narrow."]}, "run_times": {"this_property": ["r²SCAN relaxation in a fixed cell, 5 runs (44 atoms, 96 k-points, spin-polarised): from 60 s (2 steps) to 2.1 min (4 steps) on 16 vCPUs (AMD EPYC), summing to 7.6 min.", "r²SCAN single point with band energies, 3 runs (44 atoms, 96 k-points, bands at 9 k-points, spin-polarised): 39 to 55 s each on 16 vCPUs (AMD EPYC), summing to 2.2 min.", "Together these used 2.6 vCPU-hours."]}}